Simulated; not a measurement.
{"formula": "CsRbSiTe2Se", "space_group": "C2/m", "property": "Bader charges", "method": {"name": "r²SCAN+rVV10, with Bader's analysis of the density", "program": "our DFT code", "known_error": "In our tests on over 100 crystals, our DFT code's and VASP's mean charges of an element differed by 0.01 e in the median, and by about 0.3 e at most, in perchlorates, where our DFT code's match a calculation with all the electrons."}, "notes": ["A Bader charge is not an oxidation state: in a salt it's usually smaller, and in an alloy it also counts how the atoms share the space.", "Our own script averages the atoms' charges, and gives any maximum of the density on a bond between two like atoms of a non-metal or metalloid to those atoms.", "The values leave out spin–orbit coupling.", "The remaining notes are on the crystal's structure and ground state.", "The gap in r²SCAN+rVV10 is typically 20 to 30% too narrow, by our tests.", "With spin–orbit coupling a gap in r²SCAN+rVV10 is usually too narrow, so it needn't be nearer the real one than the gap without."], "values": {"mean_charges_e": {"Cs": 0.78, "Rb": 0.8, "Si": 1.46, "Te": -0.92, "Se": -1.21}, "mean_basin_volumes_Å3": {"Cs": 41.5, "Rb": 30.4, "Si": 13.3, "Te": 56.0, "Se": 40.9}}, "structure": {"cell": {"a": 14.85, "b": 7.48, "c": 10.822, "beta": 127.56}, "sites": [["Cs", "4i", 0.2175, 0, 0.8313], ["Rb", "4i", 0.4167, 0, 0.6499], ["Si", "4i", 0.1117, 0, 0.1768], ["Te", "4i", 0.1045, 0, 0.3971], ["Te", "4i", 0.303, 0, 0.246], ["Se", "4g", 0, 0.2326, 0]], "relaxed_in": "r²SCAN+rVV10", "starting_structure": "a calculated one from the Open Quantum Materials Database"}, "ground_state": {"method": "r²SCAN+rVV10", "program": "our DFT code", "energy_above_hull_meV_per_atom": 6, "magnetic_order": "none"}, "run_times": {"this_property": ["Our DFT code, r²SCAN+rVV10 single point with Bader charges (12 atoms, 96 k-points): 22 s on 16 vCPUs (Intel Xeon)."]}}